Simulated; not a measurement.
{"material": "Zn₀.₂₅Mg₀.₇₅S/Ge on Ge(110)", "family": "junctions between semiconductors of different families", "design": {"substrate": "Ge", "face": "110", "first": "Zn0.25Mg0.75S", "second": "Ge"}, "junction": "Zn₀.₂₅Mg₀.₇₅S/Ge on Ge(110)", "substrate": "Ge", "face": "110", "method": "VASP. Each layer is strained to the substrate's lattice and relaxed in r²SCAN+rVV10. Its band edges are HSE06's, plus the shift that spin–orbit coupling gives the valence edge in r²SCAN. A superlattice of the two, relaxed in r²SCAN, lines them up. An alloy's conduction edge is the centre of its lowest unfolded valley. Its valence edge comes from the centre of its cell's three top levels, split again by the standard three-band formula, with its parents' calculated splitting under this strain and the cell's own strength of spin–orbit coupling.", "check_against_measurements": {"summary": "Against 14 measured junctions between families, the barrier for holes missed by 0.38 eV on average and by up to 0.75. Ten have germanium or its tin alloy as one side, six of them from one laboratory, and all ten steps came out too large in size. Only two join a III–V to a II–VI, and both came out about 0.2 eV too small. The other two, with silicon and copper chloride, came out 0.6 eV too small, and silicon-rich layers were left out of these rules after that was seen. Ten were measured on (001), where the offset depends on the interface's make-up, and all were calculated on (110). Barriers for electrons missed by 0.34 on average, their changes were no better than predicting none, and the gaps weren't scored.", "properties": {"barrier for holes": {"bar": "missed, with values 0.38 eV off on average against a bar of 0.34, though its error in a change is 0.17 where predicting no change has 0.49", "least_change_taken_as_resolved": "0.65 eV"}}, "failed": {"barrier for electrons": "an error in a change of 0.34 eV, against a bar of 0.17 and 0.33 for predicting no change"}}, "limits": "The atoms are at rest and the interfaces abrupt. Each layer is taken as coherent and uniform, whether or not it could be grown so. This method's gaps are mostly too small, by up to about 0.3 eV in cubic III–V compounds, 0.5 in cubic II–VI ones and 0.9 in ZnO, so it can close a narrow gap that is really open. Real interfaces between families mix and dope each other, which is left out. Against the centre of the top levels in cells of 256 atoms, in r²SCAN without spin–orbit coupling, an alloy's valence edge was mostly within 0.04 eV, but up to 0.12 too low in alloys of very unlike anions, whose highest, partly localised level lay up to 0.18 above it. The small cell also mixes the valleys, so the conduction edge can lie 0.3 eV above the cell's lowest level, and is then uncertain by about 0.1.", "definition": "A barrier is the step in energy that a carrier meets in passing from the first layer into the second, as the mean of the superlattice's two interfaces. For electrons it is the second layer's conduction edge less the first's, and for holes the first layer's valence edge less the second's.", "barriers_eV": {"HSE06": {"electrons": -0.292, "holes": -2.882}, "HSE06 with spin–orbit coupling": {"electrons": -0.292, "holes": -2.972}}, "alignment_as_calculated": "of type I, with both carriers in the second layer, though its smaller barrier is near enough to zero for the method's error to change the type", "first_layer": {"material": "Zn0.25Mg0.75S", "cell": "one special quasirandom structure of 32 atoms", "unstrained_a_by_Vegards_law_A": 5.578, "mean_strain_in_plane_percent": 1.29, "strain_along_growth_axis_percent": -0.96, "mean_tensile_stress_in_plane_GPa": 1.4, "mean_bond_lengths_A": {"Mg–S": 2.45, "Zn–S": 2.368}, "band_gap_eV": {"HSE06": 3.987, "HSE06 with spin–orbit coupling": 3.98}, "HSE06_valleys_above_conduction_edge_eV": {"Γ": [0.0], "X": [0.61, 0.61, 0.61], "Δ": [0.8, 0.81, 0.79], "L": [1.57, 1.54, 1.69, 1.67]}, "splitting_of_top_two_valence_bands_from_its_parents_under_this_strain_eV": 0.101, "small_cells_own_highest_level_above_the_valence_edge_eV": -0.005, "structure_before_relaxing": {"cell_A": [[7.99, 0.0, 0.0], [0.0, 11.3, 0.0], [0.0, 0.0, 7.828]], "symbols": ["Zn", "S", "Zn", "S", "Mg", "S", "Mg", "S", "Mg", "S", "Zn", "S", "Mg", "S", "Mg", "S", "Mg", "S", "Zn", "S", "Mg", "S", "Mg", "S", "Mg", "S", "Mg", "S", "Mg", "S", "Mg", "S"], "positions_A": [[0.0, 0.0, 0.978], [0.0, 1.412, 2.936], [1.998, 2.825, 2.936], [1.998, 4.238, 0.978], [0.0, 0.0, 4.893], [0.0, 1.412, 6.85], [1.998, 2.825, 6.85], [1.998, 4.238, 4.893], [0.0, 5.65, 0.978], [0.0, 7.062, 2.936], [1.998, 8.475, 2.936], [1.998, 9.888, 0.978], [0.0, 5.65, 4.893], [0.0, 7.062, 6.85], [1.998, 8.475, 6.85], [1.998, 9.888, 4.893], [3.995, 0.0, 0.978], [3.995, 1.412, 2.936], [5.993, 2.825, 2.936], [5.993, 4.238, 0.978], [3.995, 0.0, 4.893], [3.995, 1.412, 6.85], [5.993, 2.825, 6.85], [5.993, 4.238, 4.893], [3.995, 5.65, 0.978], [3.995, 7.062, 2.936], [5.993, 8.475, 2.936], [5.993, 9.888, 0.978], [3.995, 5.65, 4.893], [3.995, 7.062, 6.85], [5.993, 8.475, 6.85], [5.993, 9.888, 4.893]]}, "structure_after_relaxing": {"cell_A": [[7.99, 0.0, 0.0], [0.0, 11.3, 0.0], [0.0, 0.0, 7.813]], "symbols": ["Zn", "S", "Zn", "S", "Mg", "S", "Mg", "S", "Mg", "S", "Zn", "S", "Mg", "S", "Mg", "S", "Mg", "S", "Zn", "S", "Mg", "S", "Mg", "S", "Mg", "S", "Mg", "S", "Mg", "S", "Mg", "S"], "positions_A": [[0.021, 0.009, 1.005], [0.002, 1.471, 2.875], [1.98, 2.811, 2.923], [1.995, 4.201, 1.034], [0.01, -0.014, 4.84], [0.016, 1.349, 6.881], [1.994, 2.791, 6.855], [1.988, 4.183, 4.837], [0.003, 5.621, 1.015], [0.044, 7.131, 2.931], [1.975, 8.491, 2.916], [1.947, 9.916, 1.033], [0.002, 5.619, 4.847], [-0.006, 7.035, 6.839], [1.989, 8.459, 6.843], [2.004, 9.863, 4.827], [3.992, 0.023, 1.015], [3.991, 1.535, 2.933], [6.006, 2.803, 2.917], [5.995, 4.204, 1.033], [3.986, 0.02, 4.85], [3.991, 1.41, 6.839], [6.009, 2.778, 6.848], [6.0, 4.187, 4.828], [3.992, 5.621, 1.016], [3.933, 7.145, 2.924], [5.993, 8.502, 2.914], [6.052, 9.975, 0.978], [3.991, 5.619, 4.846], [4.001, 7.047, 6.844], [6.002, 8.476, 6.843], [5.984, 9.919, 4.88]]}}, "second_layer": {"material": "Ge", "cell": "four atoms", "unstrained_a_by_Vegards_law_A": 5.65, "mean_strain_in_plane_percent": 0.0, "strain_along_growth_axis_percent": -0.0, "mean_tensile_stress_in_plane_GPa": -0.1, "mean_bond_lengths_A": {"Ge–Ge": 2.447}, "band_gap_eV": {"HSE06": 0.812, "HSE06 with spin–orbit coupling": 0.716}, "HSE06_valleys_above_conduction_edge_eV": {"L": [-0.0, -0.0, 0.0, 0.0], "Γ": [0.09], "Δ": [0.24, 0.24, 0.24], "X": [0.44, 0.44, 0.44]}, "r2SCAN_splitting_of_top_two_valence_bands_eV": 0.0, "structure_before_relaxing": {"cell_A": [[3.995, 0.0, 0.0], [0.0, 5.65, 0.0], [0.0, 0.0, 3.995]], "symbols": ["Ge", "Ge", "Ge", "Ge"], "positions_A": [[0.0, 0.0, 0.999], [0.0, 1.412, 2.996], [1.998, 2.825, 2.996], [1.998, 4.238, 0.999]]}, "structure_after_relaxing": {"cell_A": [[3.995, 0.0, 0.0], [0.0, 5.65, 0.0], [0.0, 0.0, 3.995]], "symbols": ["Ge", "Ge", "Ge", "Ge"], "positions_A": [[0.0, 0.0, 0.999], [0.0, 1.412, 2.996], [1.998, 2.825, 2.996], [1.998, 4.238, 0.999]]}}, "superlattice_before_relaxing": {"cell_A": [[7.99, 0.0, 0.0], [0.0, 11.3, 0.0], [0.0, 0.0, 31.607]], "symbols": ["Zn", "S", "Zn", "S", "Mg", "S", "Mg", "S", "Mg", "S", "Zn", "S", "Mg", "S", "Mg", "S", "Mg", "S", "Zn", "S", "Mg", "S", "Mg", "S", "Mg", "S", "Mg", "S", "Mg", "S", "Mg", "S", "Zn", "S", "Zn", "S", "Mg", "S", "Mg", "S", "Mg", "S", "Zn", "S", "Mg", "S", "Mg", "S", "Mg", "S", "Zn", "S", "Mg", "S", "Mg", "S", "Mg", "S", "Mg", "S", "Mg", "S", "Mg", "S", "Ge", "Ge", "Ge", "Ge", "Ge", "Ge", "Ge", "Ge", "Ge", "Ge", "Ge", "Ge", "Ge", "Ge", "Ge", "Ge", "Ge", "Ge", "Ge", "Ge", "Ge", "Ge", "Ge", "Ge", "Ge", "Ge", "Ge", "Ge", "Ge", "Ge", "Ge", "Ge", "Ge", "Ge", "Ge", "Ge", "Ge", "Ge", "Ge", "Ge", "Ge", "Ge", "Ge", "Ge", "Ge", "Ge", "Ge", "Ge", "Ge", "Ge", "Ge", "Ge", "Ge", "Ge", "Ge", "Ge", "Ge", "Ge", "Ge", "Ge", "Ge", "Ge", "Ge", "Ge"], "positions_A": [[0.021, 0.009, 1.005], [0.002, 1.471, 2.875], [1.98, 2.811, 2.923], [1.995, 4.201, 1.034], [0.01, 11.286, 4.84], [0.016, 1.349, 6.881], [1.994, 2.791, 6.855], [1.988, 4.183, 4.837], [0.003, 5.621, 1.015], [0.044, 7.131, 2.931], [1.975, 8.491, 2.916], [1.947, 9.916, 1.033], [0.002, 5.619, 4.847], [7.984, 7.035, 6.839], [1.989, 8.459, 6.843], [2.004, 9.863, 4.827], [3.992, 0.023, 1.015], [3.991, 1.535, 2.933], [6.006, 2.803, 2.917], [5.995, 4.204, 1.033], [3.986, 0.02, 4.85], [3.991, 1.41, 6.839], [6.009, 2.778, 6.848], [6.0, 4.187, 4.828], [3.992, 5.621, 1.016], [3.933, 7.145, 2.924], [5.993, 8.502, 2.914], [6.052, 9.975, 0.978], [3.991, 5.619, 4.846], [4.001, 7.047, 6.844], [6.002, 8.476, 6.843], [5.984, 9.919, 4.88], [0.021, 0.009, 8.818], [0.002, 1.471, 10.688], [1.98, 2.811, 10.736], [1.995, 4.201, 8.847], [0.01, 11.286, 12.653], [0.016, 1.349, 14.694], [1.994, 2.791, 14.668], [1.988, 4.183, 12.65], [0.003, 5.621, 8.828], [0.044, 7.131, 10.744], [1.975, 8.491, 10.729], [1.947, 9.916, 8.846], [0.002, 5.619, 12.66], [7.984, 7.035, 14.652], [1.989, 8.459, 14.656], [2.004, 9.863, 12.64], [3.992, 0.023, 8.828], [3.991, 1.535, 10.746], [6.006, 2.803, 10.73], [5.995, 4.204, 8.846], [3.986, 0.02, 12.663], [3.991, 1.41, 14.652], [6.009, 2.778, 14.661], [6.0, 4.187, 12.641], [3.992, 5.621, 8.829], [3.933, 7.145, 10.737], [5.993, 8.502, 10.727], [6.052, 9.975, 8.791], [3.991, 5.619, 12.659], [4.001, 7.047, 14.657], [6.002, 8.476, 14.656], [5.984, 9.919, 12.693], [7.99, 0.0, 16.625], [7.99, 1.412, 18.623], [1.998, 2.825, 18.623], [1.998, 4.238, 16.625], [7.99, 0.0, 20.62], [7.99, 1.412, 22.618], [1.998, 2.825, 22.618], [1.998, 4.238, 20.62], [7.99, 0.0, 24.615], [7.99, 1.412, 26.613], [1.998, 2.825, 26.613], [1.998, 4.238, 24.615], [7.99, 0.0, 28.61], [7.99, 1.412, 30.608], [1.998, 2.825, 30.608], [1.998, 4.238, 28.61], [7.99, 5.65, 16.625], [7.99, 7.062, 18.623], [1.998, 8.475, 18.623], [1.998, 9.888, 16.625], [7.99, 5.65, 20.62], [7.99, 7.062, 22.618], [1.998, 8.475, 22.618], [1.998, 9.888, 20.62], [7.99, 5.65, 24.615], [7.99, 7.062, 26.613], [1.998, 8.475, 26.613], [1.998, 9.888, 24.615], [7.99, 5.65, 28.61], [7.99, 7.062, 30.608], [1.998, 8.475, 30.608], [1.998, 9.888, 28.61], [3.995, 0.0, 16.625], [3.995, 1.412, 18.623], [5.993, 2.825, 18.623], [5.993, 4.238, 16.625], [3.995, 0.0, 20.62], [3.995, 1.412, 22.618], [5.993, 2.825, 22.618], [5.993, 4.238, 20.62], [3.995, 0.0, 24.615], [3.995, 1.412, 26.613], [5.993, 2.825, 26.613], [5.993, 4.238, 24.615], [3.995, 0.0, 28.61], [3.995, 1.412, 30.608], [5.993, 2.825, 30.608], [5.993, 4.238, 28.61], [3.995, 5.65, 16.625], [3.995, 7.062, 18.623], [5.993, 8.475, 18.623], [5.993, 9.888, 16.625], [3.995, 5.65, 20.62], [3.995, 7.062, 22.618], [5.993, 8.475, 22.618], [5.993, 9.888, 20.62], [3.995, 5.65, 24.615], [3.995, 7.062, 26.613], [5.993, 8.475, 26.613], [5.993, 9.888, 24.615], [3.995, 5.65, 28.61], [3.995, 7.062, 30.608], [5.993, 8.475, 30.608], [5.993, 9.888, 28.61]]}, "superlattice_after_relaxing": {"cell_A": [[7.99, 0.0, 0.0], [0.0, 11.3, 0.0], [0.0, 0.0, 31.607]], "symbols": ["Zn", "S", "Zn", "S", "Mg", "S", "Mg", "S", "Mg", "S", "Zn", "S", "Mg", "S", "Mg", "S", "Mg", "S", "Zn", "S", "Mg", "S", "Mg", "S", "Mg", "S", "Mg", "S", "Mg", "S", "Mg", "S", "Zn", "S", "Zn", "S", "Mg", "S", "Mg", "S", "Mg", "S", "Zn", "S", "Mg", "S", "Mg", "S", "Mg", "S", "Zn", "S", "Mg", "S", "Mg", "S", "Mg", "S", "Mg", "S", "Mg", "S", "Mg", "S", "Ge", "Ge", "Ge", "Ge", "Ge", "Ge", "Ge", "Ge", "Ge", "Ge", "Ge", "Ge", "Ge", "Ge", "Ge", "Ge", "Ge", "Ge", "Ge", "Ge", "Ge", "Ge", "Ge", "Ge", "Ge", "Ge", "Ge", "Ge", "Ge", "Ge", "Ge", "Ge", "Ge", "Ge", "Ge", "Ge", "Ge", "Ge", "Ge", "Ge", "Ge", "Ge", "Ge", "Ge", "Ge", "Ge", "Ge", "Ge", "Ge", "Ge", "Ge", "Ge", "Ge", "Ge", "Ge", "Ge", "Ge", "Ge", "Ge", "Ge", "Ge", "Ge", "Ge", "Ge"], "positions_A": [[0.022, -0.05, 0.935], [-0.003, 1.26, 2.937], [1.982, 2.55, 2.922], [1.999, 3.997, 1.04], [0.004, 11.056, 4.86], [0.004, 1.126, 6.877], [1.988, 2.541, 6.813], [1.993, 3.957, 4.816], [0.014, 5.45, 1.045], [0.053, 6.901, 2.997], [1.974, 8.253, 2.903], [1.919, 9.742, 1.044], [0.011, 5.382, 4.887], [7.985, 6.814, 6.854], [1.981, 8.237, 6.815], [1.996, 9.643, 4.806], [3.979, -0.173, 1.048], [3.994, 1.3, 2.993], [6.005, 2.558, 2.926], [5.992, 4.017, 1.054], [3.985, -0.235, 4.879], [3.991, 1.172, 6.848], [6.002, 2.547, 6.814], [5.993, 3.978, 4.814], [3.981, 5.458, 1.058], [3.936, 6.932, 2.994], [6.009, 8.249, 2.873], [6.071, 9.808, 0.963], [3.98, 5.395, 4.884], [3.996, 6.839, 6.856], [6.005, 8.252, 6.81], [5.988, 9.682, 4.836], [0.01, -0.222, 8.803], [-0.002, 1.241, 10.662], [1.986, 2.564, 10.66], [1.997, 3.966, 8.786], [0.005, 11.063, 12.629], [-0.001, 1.218, 14.632], [1.993, 2.645, 14.599], [1.991, 3.951, 12.545], [0.012, 5.387, 8.827], [0.054, 6.89, 10.749], [1.978, 8.26, 10.67], [1.94, 9.689, 8.799], [0.014, 5.367, 12.662], [7.989, 6.86, 14.635], [1.999, 8.295, 14.572], [1.996, 9.656, 12.546], [3.987, -0.225, 8.827], [3.995, 1.287, 10.745], [6.002, 2.574, 10.657], [5.991, 3.987, 8.789], [3.983, -0.231, 12.669], [3.993, 1.225, 14.659], [5.993, 2.651, 14.577], [5.995, 3.983, 12.53], [3.98, 5.394, 8.819], [3.935, 6.913, 10.732], [6.003, 8.251, 10.674], [6.048, 9.737, 8.754], [3.977, 5.367, 12.637], [3.993, 6.851, 14.622], [5.988, 8.297, 14.598], [5.987, 9.699, 12.608], [7.99, 0.08, 16.753], [7.991, 1.683, 18.619], [1.997, 3.097, 18.651], [1.995, 4.348, 16.557], [7.992, 0.247, 20.615], [7.993, 1.662, 22.617], [1.999, 3.076, 22.654], [1.998, 4.485, 20.658], [7.994, 0.251, 24.618], [7.994, 1.668, 26.611], [2.003, 3.079, 26.657], [1.999, 4.49, 24.651], [7.993, 0.249, 28.593], [8.002, 1.489, 30.685], [2.005, 2.896, 30.519], [1.996, 4.512, 28.658], [7.988, 5.74, 16.759], [7.99, 7.337, 18.626], [1.998, 8.746, 18.65], [1.999, 9.987, 16.549], [7.991, 5.896, 20.615], [7.992, 7.316, 22.613], [1.999, 8.728, 22.655], [1.999, 10.136, 20.656], [7.993, 5.901, 24.609], [7.992, 7.306, 26.604], [2.004, 8.711, 26.658], [2.002, 10.136, 24.658], [7.99, 5.925, 28.613], [7.985, 7.167, 30.706], [1.987, 8.577, 30.548], [2.004, 10.148, 28.651], [3.995, 0.082, 16.765], [3.995, 1.685, 18.624], [5.993, 3.096, 18.648], [5.994, 4.343, 16.55], [3.996, 0.249, 20.616], [3.996, 1.665, 22.613], [5.996, 3.075, 22.655], [5.994, 4.484, 20.656], [3.997, 0.252, 24.609], [3.997, 1.663, 26.601], [5.993, 3.076, 26.66], [5.996, 4.489, 24.653], [3.997, 0.267, 28.594], [3.992, 1.496, 30.691], [5.993, 2.889, 30.54], [6.001, 4.501, 28.667], [3.996, 5.737, 16.753], [3.996, 7.336, 18.622], [5.993, 8.748, 18.66], [5.99, 9.987, 16.564], [3.996, 5.896, 20.616], [3.997, 7.315, 22.616], [5.995, 8.728, 22.654], [5.993, 10.138, 20.661], [3.998, 5.898, 24.613], [3.999, 7.294, 26.616], [5.992, 8.713, 26.643], [5.994, 10.139, 24.651], [4.001, 5.925, 28.641], [4.002, 7.192, 30.732], [6.005, 8.589, 30.518], [5.99, 10.151, 28.628]]}, "run_times": ["r²SCAN+rVV10 relaxation of a strained layer in VASP, 2 runs (4 to 32 atoms): 65 to 3,025 s each on 16 vCPUs (AMD EPYC, Intel Xeon).", "r²SCAN and HSE06 levels of a strained layer in VASP, 2 runs (4 to 32 atoms): 246 to 1,541 s each on 16 vCPUs (Intel Xeon).", "r²SCAN levels of a strained layer, without and with spin–orbit coupling, in VASP, 2 runs (4 to 32 atoms): 62 to 530 s each on 16 vCPUs (AMD EPYC, Intel Xeon).", "r²SCAN relaxation of the superlattice in VASP (128 atoms): 3,748 s on 60 vCPUs (AMD EPYC)."]}